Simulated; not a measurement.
{"formula": "La14Co3Au6", "space_group": "P3m1", "property": "Bader charges", "method": {"name": "r²SCAN, with Bader's analysis of the density", "program": "our DFT code", "known_error": "In our tests on over 100 crystals, our DFT code's and VASP's mean charges of an element differed by 0.01 e in the median, and by about 0.3 e at most, in perchlorates, where our DFT code's match a calculation with all the electrons."}, "notes": ["Sites are numbered by element in the order of the structure's list, and are given only where an element's atoms differ by 0.05 e or more.", "A Bader charge is not an oxidation state: in a salt it's usually smaller, and in an alloy it also counts how the atoms share the space.", "Our own script averages the atoms' charges, and gives any maximum of the density on a bond between two like atoms of a non-metal or metalloid to those atoms.", "Electrons between the atoms, as in an electride, count as an atom's unless the density has a maximum there.", "The values leave out spin–orbit coupling.", "The remaining notes are on the crystal's structure and ground state.", "r²SCAN puts the magnetic metals Cr, Fe and Co too low in energy beside many of their compounds, so one that has been made can seem unstable, most of all where that element is among its competing phases."], "caution": "The crystal's structure or ground state is in some doubt; see the notes after the results.", "structure": {"cell": {"a": 10.403, "c": 7.241}, "sites": [["La", "1a", 0, 0, 0], ["La", "1b", "1/3", "2/3", 0.4908], ["La", "3d", 0.1236, 0.8764, 0.4655], ["La", "3d", 0.2096, 0.7904, 0.9565], ["La", "3d", 0.5362, 0.4638, 0.2585], ["La", "3d", 0.7955, 0.2045, 0.7852], ["Co", "1a", 0, 0, 0.68], ["Co", "1b", "1/3", "2/3", 0.1704], ["Co", "1c", "2/3", "1/3", 0.0301], ["Au", "3d", 0.4793, 0.5207, 0.6864], ["Au", "3d", 0.8544, 0.1456, 0.1954]], "relaxed_in": "r²SCAN", "starting_structure": "a calculated one from the Alexandria database"}, "values": {"mean_charges_e": {"La": 1.16, "Co": -1.61, "Au": -1.9}, "charges_of_unlike_sites_e": {"La1": 1.04, "La2": 1.03, "La3": 1.14, "La4": 1.08, "La5": 1.26, "La6": 1.25, "Co1": -1.72, "Co2": -1.71, "Co3": -1.4}, "mean_basin_volumes_Å3": {"La": 26.8, "Co": 27.6, "Au": 36.7}}, "ground_state": {"method": "r²SCAN", "program": "our DFT code", "energy_above_hull_meV_per_atom": 53, "magnetic_order": "ferromagnetic", "kind_of_order_is_decided_in_this_method": false}, "notes_on_the_results": {"notes": ["The remaining notes are on the crystal's structure and ground state.", "The magnetic order is undecided, since the lowest states are too close to rank with confidence. DFT often gives a metal weak moments that the real one lacks, so this one's may not be real."]}, "run_times": {"this_property": ["Our DFT code, r²SCAN single point with Bader charges (23 atoms, 180 k-points, spin-polarised): 15 min on 32 vCPUs (Intel Xeon)."]}}